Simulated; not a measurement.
{"formula": "NdOs2B2", "space_group": "Fddd", "property": "orbital make-up of the electronic states", "method": {"name": "r²SCAN, with Löwdin's projections of the states", "program": "our DFT code", "known_error": "In our tests on 61 crystals, our DFT code and VASP agreed within 0.05 eV on a centre and 1 point on a share nine times in ten, but another choice of orbitals often changes a share by 10 to 60% of itself, and typically moves a centre by 0.1 eV, or by 0.3 for an early metal's d and 0.7 for a metal's p."}, "notes": ["Our DFT code projects the states on free atoms' orbitals, made orthogonal by Löwdin's method, and our own script averages over energy, so counts and shares are approximate.", "A shell's centre is the mean energy of the middle 80% of its filled states, over all its element's atoms, and its marks are the means around their 10% and 90% points. Its count includes its share of the bonds, so a formally empty shell has one too.", "Energies are from the Fermi level, and states are counted down to −12 eV, or −17 for Nd 5d and B 2p. A shell may have gaps between its marks, so its centre is a mean and needn't be a level. Weight in a distant band can pull a mark far out, and the centre too.", "Densities of states are of both spins, and are converged to about 5%, except beside narrow peaks and in dips. Those at the Fermi level are averaged over about 0.1 eV, so beside a steep edge they take in its tail.", "The rest of the states lies in shells that aren't named, such as most elements' outer s, or in no orbital, as between the atoms. Most metals' empty p shells aren't projected on, so their neighbours' counts and shares take in part of that weight.", "The d shell of Nd is wide enough to take in part of the neighbours' states, so its weight in the filled states and at the Fermi level can be too high.", "These states are calculated without spin–orbit coupling, which would split Os 5d.", "The remaining notes are on the crystal's structure and ground state.", "Nd is calculated as trivalent, with its 4f electrons held in the core, so their moment and levels are left out. Its PAW file is pslibrary's, regenerated with an added f projector that was set by agreement with VASP.", "The ground state's values with spin–orbit coupling are our DFT code's without it, plus the changes that VASP finds in r²SCAN, since our DFT code can't add it with our PAW files that hold 4f electrons in the core."], "structure": {"origin_choice": 2, "cell": {"a": 6.608, "b": 9.118, "c": 10.009}, "sites": [["Nd", "8a", 0.125, 0.125, 0.125], ["Os", "16g", 0.125, 0.125, 0.4882], ["B", "16f", 0.125, 0.4399, 0.125]], "relaxed_in": "r²SCAN", "starting_structure": "a calculated one from the Materials Project"}, "values": {"filled_shells": {"Nd 5d": {"electrons_per_atom": 2.0, "centre_eV": -2.73, "lower_mark_eV": -7.1, "upper_mark_eV": -0.6}, "Os 5d": {"electrons_per_atom": 6.9, "centre_eV": -2.86, "lower_mark_eV": -6.2, "upper_mark_eV": -0.6}, "B 2p": {"electrons_per_atom": 2.5, "centre_eV": -3.61, "lower_mark_eV": -5.8, "upper_mark_eV": -1.4}}, "states_at_the_fermi_level_per_eV_per_atom": 0.34, "mean_states_per_eV_per_atom_in_ranges_from_the_fermi_level": {"−1.5 to 0 eV": 0.68, "−0.3 to 0 eV": 0.49, "0 to 0.3 eV": 0.29, "0 to 1.5 eV": 0.33}, "shares_at_the_fermi_level_percent": {"Os 5d": 66, "B 2p": 13, "Nd 5d": 12, "the rest": 9}, "states_at_the_fermi_level_per_eV_per_atom_of_its_element": {"Nd 5d": 0.21, "Os 5d": 0.57, "B 2p": 0.11}}, "ground_state": {"method": "r²SCAN", "program": "our DFT code", "energy_above_hull_meV_per_atom": 0, "magnetic_order_without_4f_moments": "none"}, "notes_on_the_results": {"notes": ["Within 1.5 eV of the Fermi level the density of states, per eV and atom and averaged over about 0.1 eV, is highest (0.92) at the lower end of that range. Within 1.5 eV of the Fermi level it is lowest (0.23) at +0.65 eV."]}, "run_times": {"this_property": ["Our DFT code, r²SCAN single point with density of states (10 atoms, 8×8×8 k-mesh, 14×14×14 k-mesh for the density of states): 26 s on 16 vCPUs (AMD EPYC)."]}}